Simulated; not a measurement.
{"formula": "ZnTiAs2O6", "space_group": "Cm", "property": "dielectric response", "method": {"name": "r²SCAN perturbation theory, at 0 K", "program": "dft", "known_error": "In our tests against measurements, in r²SCAN, electronic permittivities under 5, in transition metals' compounds, were typically 10% off (4 crystals), and static ones under 20 were 4% off (85, mostly measured at room temperature)."}, "notes": ["The indices and the reflectance, at normal incidence, hold well below the gap and above the vibrations, and the polarisability is by Clausius and Mossotti's relation. A single permittivity is a mean over directions, and the single index and the reflectance follow from the mean electronic permittivity. The principal indices are listed lowest first, and the birefringence is their spread.", "Tensors have x along a and y in the plane of a and b, and a Born tensor is that of the atom at its site's listed position, with a row for each direction of the field. An element's sites are numbered in the structure's order.", "The listed frequencies are harmonic, at Γ and transverse, with each degenerate set given once. Stability away from Γ wasn't calculated.", "The static permittivity is for a cell that keeps its shape, so it leaves out any part from a piezoelectric strain.", "The remaining notes are on the crystal's structure and ground state.", "In a wide-gap oxide of Ti, V, Nb, Ta, Mo or W, the gap in r²SCAN is typically 0 to 15% below the measured edge of absorption, by our tests."], "caution": "Some of these results are doubtful; see the notes after them.", "structure": {"cell": {"a": 9.525, "b": 5.705, "c": 6.402, "beta": 128.25}, "sites": [["Zn", "2a", 0, 0, 0], ["Ti", "2a", 0.4969, 0, 0.5647], ["As", "2a", 0.1756, 0, 0.5988], ["As", "2a", 0.6842, 0, 0.0921], ["O", "2a", 0.2411, 0, 0.385], ["O", "2a", 0.7604, 0, 0.8926], ["O", "4b", 0.0221, 0.2413, 0.4169], ["O", "4b", 0.0245, 0.2829, 0.8618]], "relaxed_in": "r²SCAN", "starting_structure": "a calculated one from the Alexandria database"}, "values": {"static_permittivity": 10.9, "electronic_permittivity": 4.24, "ionic_permittivity": 6.7, "refractive_index": 2.06, "principal_refractive_indices": [1.931, 2.094, 2.149], "birefringence": 0.219, "reflectance_below_the_gap": 0.12, "electronic_polarisability_Å3_per_formula_unit": 16.9, "static_permittivity_tensor": [[12.0, 0, 0.73], [0, 13.1, 0], [0.73, 0, 7.7]], "electronic_permittivity_tensor": [[4.36, 0, 0.11], [0, 4.62, 0], [0.11, 0, 3.75]], "born_charges_e": [{"site": "Zn", "mean": 2.57, "tensor": [[2.64, 0, 0.07], [0, 2.81, 0], [0.14, 0, 2.26]]}, {"site": "Ti", "mean": 4.8, "tensor": [[4.79, 0, -0.01], [0, 5.6, 0], [0.13, 0, 4.0]]}, {"site": "As1", "mean": 3.39, "tensor": [[3.96, 0, 0.18], [0, 4.32, 0], [0.02, 0, 1.89]]}, {"site": "As2", "mean": 2.32, "tensor": [[2.15, 0, 0.3], [0, 2.13, 0], [0.25, 0, 2.69]]}, {"site": "O1", "mean": -2.35, "tensor": [[-3.92, 0, 0.1], [0, -1.06, 0], [-0.48, 0, -2.07]]}, {"site": "O2", "mean": -1.93, "tensor": [[-2.75, 0, -0.14], [0, -0.99, 0], [-0.25, 0, -2.06]]}, {"site": "O3", "mean": -2.43, "tensor": [[-1.81, 1.58, -0.2], [1.69, -4.05, -0.05], [0.08, -0.53, -1.45]]}, {"site": "O4", "mean": -1.97, "tensor": [[-1.62, -0.74, -0.05], [-0.62, -2.36, -0.01], [0.01, 0.12, -1.91]]}], "infrared_active_frequencies_cm-1": [72, 81, 92, 146, 189, 189, 192, 203, 227, 248, 284, 301, 316, 348, 361, 439, 450, 489, 489, 506, 514, 564, 615, 628, 628, 766, 809], "permittivity_that_each_adds": [0.01, 0.14, 0.18, 0.31, 0.03, 0.12, 0.06, 0.12, 0.07, 0.09, 1.14, 1.31, 0.02, 0.0, 0.02, 0.01, 0.06, 0.26, 0.14, 0.49, 0.84, 0.7, 0.0, 0.23, 0.33, 0.01, 0.0], "other_optical_frequencies_cm-1": [], "highest_polar_longitudinal_frequency_cm-1": 813}, "ground_state": {"method": "r²SCAN", "program": "dft", "energy_above_hull_meV_per_atom": 76, "magnetic_order": "none"}, "notes_on_the_results": {"notes": ["The k-mesh may be coarse for the vibrations. It wasn't refined further, since a small error in their forces would change the static permittivity by under 4%.", "Of the 6.70 that the ions add to the mean permittivity, 1.31 comes from the vibration at 301 cm⁻¹ (kinetic energy 71% O, 16% Zn and 10% Ti), 1.14 from that at 284 cm⁻¹ (85% O) and 0.84 from that at 514 cm⁻¹ (81% O and 10% Ti). The lowest vibration that adds 0.1 or more is at 81 cm⁻¹ (60% As and 21% O), and adds 0.14. The polar vibrations' mean frequency, weighted by what each adds and taken over inverse squares, is 249 cm⁻¹.", "The lowest optical vibration's kinetic energy is 94% O, and the highest one's 97% O.", "The remaining notes are on the crystal's structure and ground state.", "The crystal's relaxation began in space group P1 with 10 atoms in the primitive cell, and ended within 0.03 Å of the higher symmetry of space group Cm."]}, "run_times": {"this_property": ["r²SCAN DFPT Γ-point phonons, permittivity and Born charges with their ground state (10 atoms, 4×4×4 k-mesh, further k-points of its own for the field's response): 38 s on 16 vCPUs (Intel Xeon)."]}}